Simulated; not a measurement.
{"formula": "NaLiZn2Br6", "space_group": "C2/c", "property": "effective masses", "method": {"name": "r²SCAN+rVV10 without spin–orbit coupling or phonons, as the bare bands' conductivity masses, averaged over each edge's carriers at 300 K", "program": "The DFT code and BoltzTraP2 26.3.1", "known_error": "In our tests against HSE06 with spin–orbit coupling, r²SCAN's mean masses were 8% off for the electrons of 12 semiconductors and 13% off for the holes of nine, which were mostly too light."}, "notes": ["A carrier's mass is the harmonic mean over directions.", "The distance to the next band is the least at one k-point, among the states within 0.1 eV of the edge.", "Values are capped at 50 mₑ. A heavier mass is only rough, and the interpolation's noise can make it far too light.", "The remaining notes are on the crystal's structure and ground state.", "The gap of a halide in r²SCAN+rVV10 is typically 25 to 35% too narrow, by our tests."], "caution": "The crystal's structure or ground state is in some doubt; see the notes after the results.", "structure": {"cell": {"a": 13.03, "b": 12.209, "c": 6.861, "beta": 101.01}, "sites": [["Na", "4e", 0, 0.0948, 0.25], ["Li", "4e", 0, 0.7372, 0.25], ["Zn", "8f", 0.1914, 0.4126, 0.2873], ["Br", "8f", 0.1211, 0.0917, 0.6444], ["Br", "8f", 0.1228, 0.2574, 0.1017], ["Br", "8f", 0.1315, 0.4192, 0.6066]], "relaxed_in": "r²SCAN+rVV10", "starting_structure": "a calculated one from the Alexandria database"}, "values": {"electron_mass_mₑ": 0.39, "electron_masses_by_direction_mₑ": {"at 3° from a": 0.36, "at 3° from the normal to the ab plane": 0.38, "along b": 0.42}, "electron_density_of_states_mass_mₑ": 0.38, "effective_density_of_conduction_states_at_300_K_per_cm3": 5.8e+18, "conduction_bottom_at": "Γ", "distance_to_the_next_conduction_band_eV": 0.81, "hole_mass_mₑ": 1.7, "hole_masses_by_direction_mₑ": {"at 4° from [10−1]": 0.7, "at 21° from the normal to the ab plane": 3.5, "along b": "over 50"}, "hole_density_of_states_mass_mₑ": 4.3, "effective_density_of_valence_states_at_300_K_per_cm3": 2.2e+20, "valence_top_at": "Γ", "distance_to_the_next_valence_band_eV": 0.17}, "ground_state": {"method": "r²SCAN+rVV10", "program": "dft", "energy_above_hull_meV_per_atom": 22, "magnetic_order": "none"}, "notes_on_the_results": {"notes": ["Holes, whose edge lies at Γ: 0.70 mₑ at 4° from [10−1], 3.52 at 21° from the normal to the ab plane and 150 along b, with a harmonic mean of 1.74. Their density-of-states mass, with all bands and valleys, is 4.30 mₑ. At the edge's own wavevector, the next band lies 0.30 eV lower. Among the states within 0.1 eV of the edge, that vertical distance falls to about 0.17 eV.", "The remaining notes are on the crystal's structure and ground state.", "The crystal's relaxation moved far from the starting structure."]}, "run_times": {"this_property": ["r²SCAN+rVV10 single point with band energies, 6 runs (20 atoms, 24 k-points): from 15 s (bands at 34 k-points) to 43 s (bands at 320 k-points) on 16 vCPUs (Intel Xeon), summing to 3.1 min.", "r²SCAN+rVV10 single point with band energies (20 atoms, 24 k-points, bands at 1 k-point): 12 s on 4 vCPUs (Intel Xeon).", "BoltzTraP2, band interpolation and Boltzmann transport (20 atoms, 5 bands, 611 irreducible k-points): 19 s on 4 vCPUs (AMD EPYC).", "Together these used 52 vCPU-minutes."]}}